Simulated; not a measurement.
{"formula": "TiO", "space_group": "P1", "property": "magnetic moments under pressure", "method": {"name": "r²SCAN+U (U = 1.4 eV on Ti), from cells of slightly less and more volume with the shape and atoms relaxed, at 0 K", "program": "dft", "known_error": "In our tests of r²SCAN on three strongly magnetic metals, the net moment's fall with pressure was within 12% of the measured one in two of them, but three times too small in YFe₂, and in 29 crystals whose d ln m/d ln V was 1 or more, another meta-GGA found no magnetic order in half, and typically differed by a factor of two in the rest."}, "notes": ["The remaining notes are on the crystal's structure and ground state.", "r²SCAN+U can choose the wrong magnetic order, or give one to a crystal that really has none.", "A U can give moments to a compound with one d electron that really has none, as it does the metal SrVO₃, and VO₂, whose ions really pair."], "caution": "The crystal's structure or ground state is in some doubt; see the notes after the results.", "structure": {"cell": {"a": 4.998, "b": 5.416, "c": 5.777, "alpha": 74.74, "beta": 89.94, "gamma": 82.05}, "sites": [["Ti", "1a", 0, 0, 0], ["Ti", "1a", 0.0032, 0.9979, 0.5053], ["Ti", "1a", 0.1023, 0.466, 0.6346], ["Ti", "1a", 0.1008, 0.467, 0.1377], ["Ti", "1a", 0.5373, -0.0008, 0.7481], ["Ti", "1a", 0.5882, 0.4901, 0.3754], ["Ti", "1a", 0.5998, 0.4594, 0.894], ["O", "1a", 0.2036, 0.7292, 0.321], ["O", "1a", 0.2247, 0.7354, 0.8171], ["O", "1a", 0.3044, 0.2152, 0.9453], ["O", "1a", 0.3101, 0.2227, 0.4467], ["O", "1a", 0.7347, 0.7243, 0.5858], ["O", "1a", 0.7382, 0.7316, 0.0545], ["O", "1a", 0.8016, 0.2211, 0.2037]], "relaxed_in": "r²SCAN+U (U = 1.4 eV on Ti)", "starting_structure": "a calculated one from the Open Quantum Materials Database"}, "values": {"log_moment_slope_with_log_volume": 6.4, "hydrostatic_bulk_modulus_GPa": 155}, "ground_state": {"method": "r²SCAN+U", "program": "dft", "energy_above_hull_meV_per_atom": 96, "magnetic_order": "ferrimagnetic"}, "notes_on_the_results": {"notes": ["With 2% less and more volume (steps of 0.02 in ln V), and the shape and atoms relaxed, in the same magnetic order, the pressure changes by +3.20 and −2.98 GPa, which is a bulk modulus of 155 GPa. Each 1% of volume changes a by 0.34%, b by 0.30% and c by 0.36%, and the angles too.", "The integral of the spin density's size, which is 0.35 μB per atom, changes by −13.82% when squeezed and by +11.77% when stretched, so d ln m/d ln V is 6.40. The net moment doesn't change.", "The remaining notes are on the crystal's structure and ground state.", "Another structure of this formula, one from the Materials Project in space group P-62m, lies 83 meV per atom below the crystal.", "The lowest calculated mixture of competing phases rests on the fitted energy of Ti, with which that metal's compounds are usually off by 0.1 eV for each of its atoms, and seldom by over 0.3. Alloys and other metal-rich compounds of Ti are left out in r²SCAN+U, and one of them might lower the mixture.", "The crystal comes out as a metal with its U, which suits insulators: a U favours moments, and an order of charges or orbitals that would open a gap can be missed."]}, "run_times": {"this_property": ["r²SCAN+U relaxation in a fixed cell, 9 runs (14 atoms, 630 k-points, spin-polarised): from 3.1 min (2 steps) to 11 min (5 steps) on 16 vCPUs (Intel Xeon), summing to 68 min."]}}